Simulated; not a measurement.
{"formula": "Pt7ZnBi2P2", "space_group": "I4/mmm", "property": "electric field gradients and quadrupole couplings", "method": {"name": "r²SCAN", "program": "dft", "known_error": "In our tests on 74 crystals, 83 quadrupole couplings of various elements lay typically 10% from the measured ones, and within 25% four times in five, though small ones can be far off."}, "notes": ["The gradients are for atoms at rest. Vzz is the tensor's principal value of largest size. A coupling is the size of eQVzz/h, for the isotope's tabulated quadrupole moment Q (Stone, IAEA, INDC(NDS)-0833, 2021, and for Bi arXiv:2503.19488). A site's number counts its element's sites in the structure's order. The gradients are calculated with harder PAW data than usual, which can change the gradients at elements other than Bi by about a tenth.", "Spin–orbit coupling is left out, which can move the gradients at and beside Pt and Bi. In our tests it moved some heavy elements' by next to nothing, and Bi's in Bi₂Se₃ by over half."], "caution": "Some of these results are doubtful; see the notes after them.", "structure": {"cell": {"a": 3.925, "c": 29.091}, "sites": [["Pt", "2a", 0, 0, 0], ["Pt", "4e", 0, 0, 0.1923], ["Pt", "8g", 0, 0.5, 0.0694], ["Zn", "2b", 0, 0, 0.5], ["Bi", "4e", 0, 0, 0.2905], ["P", "4e", 0, 0, 0.1135]], "relaxed_in": "r²SCAN", "starting_structure": "a calculated one from the Alexandria database"}, "values": {"sites": {"Pt1": {"Vzz_1e21_V_per_m2": null}, "Pt2": {"Vzz_1e21_V_per_m2": null}, "Pt3": {"Vzz_1e21_V_per_m2": null}, "Zn": {"Vzz_1e21_V_per_m2": null}, "Bi": {"Vzz_1e21_V_per_m2": -15.4, "asymmetry": 0.0, "Vzz_axis": "along c (towards a neighbouring Pt)", "isotope": "209Bi", "quadrupole_coupling_size_MHz": 157, "highest_NQR_line_MHz": 26.2}, "P": {"Vzz_1e21_V_per_m2": -2.32, "asymmetry": 0.0}}}, "ground_state": {"method": "r²SCAN", "program": "dft", "energy_above_hull_meV_per_atom": 0, "magnetic_order": "none"}, "notes_on_the_results": {"notes": ["In 10²¹ V/m², Vzz comes out as −14.0 (asymmetry 0.00) at Pt1, −33.7 (asymmetry 0.00) at Pt2 and −11.0 (asymmetry 0.43) at Pt3. That isn't given as a value, since it's what is left of large parts that cancel, on which our codes have disagreed.", "In 10²¹ V/m², Vzz comes out as +0.06 (asymmetry 0.00) at Zn. That isn't given as a value, since it changes much with the k-points.", "At Bi, a coarser mesh of k-points changes the gradient by 5%.", "By Löwdin's projections, Bi's p orbital along the axis of Vzz holds 1.05 electrons, and the two across it 1.00 each on average. These counts move charge from anions to cations, so they compare only between sites with like neighbours, and to about 0.03 electron. In our tests an imbalance of under 0.2 electron followed the gradient poorly.", "At P, a coarser mesh of k-points may change the gradient by up to a quarter, or by 0.04 × 10²¹ V/m² where it is small."]}, "run_times": {"this_property": ["r²SCAN single point with electric field gradients (12 atoms, 1,024 k-points, 800 eV cutoff): 34 s on 16 vCPUs (AMD EPYC).", "r²SCAN single point with electric field gradients (12 atoms, 400 k-points, 800 eV cutoff): 54 s on 4 vCPUs (AMD EPYC).", "r²SCAN single point (12 atoms, 400 k-points): 30 s on 4 vCPUs (AMD EPYC).", "Together these used 15 vCPU-minutes."]}}